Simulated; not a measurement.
{"series": "Exchange of hydroxide, oxide or water for C₂H₄O₂, to give Ti(IV) with n × acetate, at a net charge of −2", "what_changes": "the number of ligands, n", "about": "These values are gathered from the members' own records, and the series may have further members that aren't given here. A pair of members is compared in the methods that have both. The methods disagree on it if two put it in opposite orders, each by more than any stated margin, and it's otherwise too close to tell if one is within that margin. Signs are counted likewise. A percentage is null where the mean size is within the margin. Agreement between methods doesn't show that they're right.", "quantities": [{"quantity": "log₁₀ K of exchange, with 12 outer waters", "methods_and_checks": ["Single points in def2-TZVPD and SMD water, with any CCSD(T) in a local approximation (DLPNO) and near its basis limit, on B3LYP-D4's structures and vibrations of the lowest forms that a learned potential proposed, at 25 °C. Any CCSD(T) has ωB97M-V's outer waters. All methods share their arrangements, which scatter by about 6 kJ/mol a solute, so small differences between members may be chance. We found too few measured constants of this sort to check it. As a rough guide, this is the check of our binding constants. Against 553 binding constants that were measured, or follow from measured constants, ωB97M-V's values with 12 outer waters were 2.5 powers of ten off on average (50% of their mean size), with a mean error of +1.8.", "The local approximation can err more for a metal's oxo ions than for other species. On seven such reactions it was within 0.04 eV of canonical CCSD(T) for four, and off by 1.0, 2.2 and 2.3 powers of ten for the rest, the last being for HMnO₄'s pKa with no outer waters, which it puts at −2.0 against the canonical −4.3 (about 50% off)."], "members": [{"member": "n = 1", "note": "[TiO(OH)₄]²⁻ + C₂H₄O₂ ⇌ [TiO(C₂H₃O₂)(OH)₃(H₂O)]²⁻.", "ωB97M-V": 4.8, "PBE0-D3(BJ)": 4.5, "r²SCAN-D4": 5.2, "CCSD(T)": 5.3}, {"member": "n = 2", "note": "[TiO(C₂H₃O₂)(OH)₃(H₂O)]²⁻ + C₂H₄O₂ ⇌ [TiO(C₂H₃O₂)₂(OH)₂]²⁻ + 2 H₂O.", "ωB97M-V": 4.5, "PBE0-D3(BJ)": 3.7, "r²SCAN-D4": 2.7, "CCSD(T)": 5.5}], "agreement": {"margin": 0.5, "all methods": {"on_each_member's_sign": {"agree": 2, "disagree": 0}, "on_each_pair's_order": {"agree": 0, "disagree": 0, "too_close_to_tell": 1}}, "PBE0-D3(BJ) against ωB97M-V": {"on_each_member's_sign": {"agree": 2, "disagree": 0}, "on_each_pair's_order": {"agree": 0, "disagree": 0, "too_close_to_tell": 1}, "mean_difference": -0.55, "mean_absolute_difference_as_percent_of_the_mean_size": 11.8, "mean_absolute_difference_in_changes_between_members_as_percent_of_their_mean_size": null}, "r²SCAN-D4 against ωB97M-V": {"on_each_member's_sign": {"agree": 2, "disagree": 0}, "on_each_pair's_order": {"agree": 0, "disagree": 0, "too_close_to_tell": 1}, "mean_difference": -0.7, "mean_absolute_difference_as_percent_of_the_mean_size": 23.7, "mean_absolute_difference_in_changes_between_members_as_percent_of_their_mean_size": null}, "CCSD(T) against ωB97M-V": {"on_each_member's_sign": {"agree": 2, "disagree": 0}, "on_each_pair's_order": {"agree": 0, "disagree": 0, "too_close_to_tell": 1}, "mean_difference": 0.75, "mean_absolute_difference_as_percent_of_the_mean_size": 16.1, "mean_absolute_difference_in_changes_between_members_as_percent_of_their_mean_size": null}}}, {"quantity": "log₁₀ K of exchange, with no outer waters", "methods_and_checks": ["Single points in def2-TZVPD and SMD water, with any CCSD(T) in a local approximation (DLPNO) and near its basis limit, on B3LYP-D4's structures and vibrations of the lowest forms that a learned potential proposed, at 25 °C. Each species' form was chosen by ωB97M-V, allowing for outer waters, and so needn't be its lowest without them, or in another method. We found too few measured constants of this sort to check it. As a rough guide, this is the check of our binding constants. Against 553 binding constants that were measured, or follow from measured constants, ωB97M-V's values with no outer waters were 9.3 powers of ten off on average (185% of their mean size), with a mean error of +9.3.", "The local approximation can err more for a metal's oxo ions than for other species. On seven such reactions it was within 0.04 eV of canonical CCSD(T) for four, and off by 1.0, 2.2 and 2.3 powers of ten for the rest, the last being for HMnO₄'s pKa with no outer waters, which it puts at −2.0 against the canonical −4.3 (about 50% off)."], "members": [{"member": "n = 1", "note": "[TiO(OH)₄]²⁻ + C₂H₄O₂ ⇌ [TiO(C₂H₃O₂)(OH)₃(H₂O)]²⁻.", "ωB97M-V": 4.8, "PBE0-D3(BJ)": 5.1, "r²SCAN-D4": 6.2, "LC-ωPBE-D3(BJ)": 4.7, "CCSD(T)": 5.3}, {"member": "n = 2", "note": "[TiO(C₂H₃O₂)(OH)₃(H₂O)]²⁻ + C₂H₄O₂ ⇌ [TiO(C₂H₃O₂)₂(OH)₂]²⁻ + 2 H₂O.", "ωB97M-V": 8.2, "PBE0-D3(BJ)": 8.0, "r²SCAN-D4": 7.8, "LC-ωPBE-D3(BJ)": 8.7, "CCSD(T)": 9.2}], "agreement": {"margin": 0.5, "all methods": {"on_each_member's_sign": {"agree": 2, "disagree": 0}, "on_each_pair's_order": {"agree": 1, "disagree": 0}}, "PBE0-D3(BJ) against ωB97M-V": {"on_each_member's_sign": {"agree": 2, "disagree": 0}, "on_each_pair's_order": {"agree": 1, "disagree": 0}, "mean_difference": 0.05, "mean_absolute_difference_as_percent_of_the_mean_size": 3.8, "mean_absolute_difference_in_changes_between_members_as_percent_of_their_mean_size": 14.7}, "r²SCAN-D4 against ωB97M-V": {"on_each_member's_sign": {"agree": 2, "disagree": 0}, "on_each_pair's_order": {"agree": 1, "disagree": 0}, "mean_difference": 0.5, "mean_absolute_difference_as_percent_of_the_mean_size": 13.8, "mean_absolute_difference_in_changes_between_members_as_percent_of_their_mean_size": 52.9}, "LC-ωPBE-D3(BJ) against ωB97M-V": {"on_each_member's_sign": {"agree": 2, "disagree": 0}, "on_each_pair's_order": {"agree": 1, "disagree": 0}, "mean_difference": 0.2, "mean_absolute_difference_as_percent_of_the_mean_size": 4.6, "mean_absolute_difference_in_changes_between_members_as_percent_of_their_mean_size": 17.6}, "CCSD(T) against ωB97M-V": {"on_each_member's_sign": {"agree": 2, "disagree": 0}, "on_each_pair's_order": {"agree": 1, "disagree": 0}, "mean_difference": 0.75, "mean_absolute_difference_as_percent_of_the_mean_size": 11.5, "mean_absolute_difference_in_changes_between_members_as_percent_of_their_mean_size": 14.7}}}, {"quantity": "the product's shortest bond from the centre to that ligand, in Å", "methods_and_checks": ["B3LYP-D4 in C-PCM water, with no outer waters. Each species' form was chosen by ωB97M-V, allowing for outer waters, and so needn't be its lowest without them, or in another method."], "members": [{"member": "n = 1", "note": "In [TiO(C₂H₃O₂)(OH)₃(H₂O)]²⁻.", "B3LYP-D4": 2.489}, {"member": "n = 2", "note": "In [TiO(C₂H₃O₂)₂(OH)₂]²⁻.", "B3LYP-D4": 2.21}]}]}